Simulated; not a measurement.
{"property": "migration barrier, by several methods", "host": "SiC", "host_structure": "4H", "defect": "interstitial Cl", "charge": -1, "unpaired_electrons": 0, "definition": "The highest point of the lowest path that was found on which the guest can travel without end in at least one direction, counted from the defect's lowest form (a form is a relaxed local minimum), at a fixed charge and spin. As for diffusion in equilibrium, the path needn't pass through that form, though a guest that starts there has to get out of it first. The guest may take a host atom's site while that atom stays beside it (within 3.3 Å for the lowest form, unless the path has a lower one, and about 4.7 Å on the way, or 0.3 Å more in the larger cell). It leaves out the energy to form the defect, and any trapping at others. That path is r²SCAN's, for travel within the (0 0 1) plane. A rough first look in r²SCAN tried the charges +1 and −1. This one was taken as the lowest of those over part of the gap. It needn't be the stable one at a given Fermi level.", "in_every_method": "The structures are r²SCAN's, in fixed supercells on the host's r²SCAN lattice, and the other methods' values are at those. A method shares the doubts of those that it builds on. There is no zero-point, thermal or spin–orbit term, and the two functionals have no added dispersion term. The values are for supercells with no spin polarisation, and a state with opposite moments on two parts of the defect can be lower. A charged cell has a uniform background, and no correction, which would nearly cancel in a barrier.", "check_against_measurements": "Only the two functionals were set against measurements of anything like this defect. The search can miss a lower form or path, which no later method would mend, and a measured barrier can include trapping or be along a harder direction.", "methods": [{"method": "r²SCAN", "program": "dft", "how": "Plane-wave PAW DFT, on the host's r²SCAN lattice, with the supercell fixed and all atoms free. Forms were relaxed from many starts and joined by climbing-image elastic bands, in r²SCAN at 420 eV, in 96 sites with one mean-value k-point. The search then went on from its low forms and hops in 400 sites with one mean-value k-point. In all it took 131 relaxations and 113 bands in r²SCAN. r²SCAN's barrier is from single points on the deciding structures, at 520 eV with 2×2×2 k-points. Those runs were made earlier, and aren't among the times below.", "known_error": "It missed 10 loosely measured barriers of interstitials, most in nitrides, by 0.43 eV on average (at worst 1.15 too low).", "barrier_eV": 1.24}, {"method": "HSE06", "program": "dft", "how": "r²SCAN's value, plus the change from r²SCAN to HSE06 in self-consistent single points, in 96 sites at 520 eV with one mean-value k-point.", "known_error": "With its own structures it did about as well as r²SCAN on those.", "barrier_eV": 1.27}, {"method": "RPA+ on r²SCAN's orbitals", "program": "dft", "how": "r²SCAN's value, plus the change from r²SCAN to exact exchange with random-phase correlation and a local short-range correction, evaluated once on r²SCAN's orbitals. That is for the whole cell of 96 sites at 500 eV, without the cores' correlation, at the one k-point (½, ½, 0).", "known_error": "It wasn't checked on this sort of defect, and was no nearer than r²SCAN to other guests' measured barriers. Another k-point moved its change by up to 0.24 eV in a test with a small gap, and by 0.03 or less in four others.", "barrier_eV": 1.21, "each_run_with_its_scf": ["10.2 minutes on 32 vCPUs, with 17 GiB", "11.1 minutes on 32 vCPUs, with 17 GiB"]}, {"method": "RPA+ on HSE06's orbitals", "program": "dft", "how": "HSE06's value, plus the change from HSE06 to exact exchange with random-phase correlation and a local short-range correction, evaluated once on HSE06's orbitals. That is for the whole cell of 96 sites at 500 eV, without the cores' correlation, at the one k-point (½, ½, 0).", "known_error": "It wasn't checked on this sort of defect, and was no nearer than r²SCAN to other guests' measured barriers. Other k-points moved its change by up to 0.05 eV in five hops in Si and Ge.", "barrier_eV": 1.21, "each_run_with_its_scf": ["12.4 minutes on 32 vCPUs, with 21 GiB", "13.1 minutes on 32 vCPUs, with 21 GiB"]}, {"method": "CCSD(T) embedded in RPA+", "program": "dft", "how": "The value in RPA+ on HSE06's orbitals, plus the change when coupled cluster with singles, doubles and perturbative triples replaces it for 56 electrons on and around 1 Cl, 10 Si and 6 C, in the same cell and at the same k-point. It keeps about 8 to 11 virtual natural orbitals for each occupied one, with an MP2 correction for more. The rest of the crystal stays in RPA+.", "known_error": "It wasn't checked on this sort of defect, and was no nearer than r²SCAN to other guests' measured barriers. A larger region or more virtual orbitals moved it by up to 0.03 eV in five simple closed-shell hops.", "barrier_eV": 1.22, "each_run_with_its_scf_and_rpa": ["32.2 minutes on 32 vCPUs, with 37 GiB", "32.2 minutes on 32 vCPUs, with 36 GiB"]}], "warnings_in_those_runs": {"correlation_precision": "With these settings, the correlated method runs partly below double precision."}, "structures": {"about": "r²SCAN's places in the smaller cell, in Å, of the atoms near the change, at the minimum and then at the saddle, where like atoms are paired by nearness. The saddle needn't lie beside the minimum, so the arrows needn't show a single hop, and an atom's periodic image may be nearer to the guest than the place that is shown. A star marks CCSD(T)'s region.", "unit_cell_ang": [[3.078, 0.0, 0.0], [-1.539, 2.665, 0.0], [0.0, 0.0, 10.077]], "supercell_ang": [[0.0, 0.0, 10.077], [0.0, 10.661, 0.0], [-9.233, -5.33, 0.0]], "atoms": ["Cl* 0.00 0.00 0.00 → 0.40 0.00 0.02", "Si* 1.13 -1.45 0.91 → 0.40 -1.67 1.07", "C* -1.68 0.17 -0.24 → -1.54 0.14 -0.20", "C* 0.43 -2.86 -0.07 → 0.41 -3.02 -0.11", "C* 0.43 -1.02 2.59 → 0.40 -1.03 2.75", "C* 2.21 -0.05 -0.08 → 2.35 0.14 -0.20", "Si* -1.27 1.87 0.56 → -1.24 1.80 0.55", "Si* 2.00 -3.65 0.62 → 1.98 -3.68 0.58", "Si* 2.01 -1.92 3.08 → 1.99 -1.89 3.14", "Si* -1.29 -0.05 -2.09 → -1.24 -0.05 -2.02", "Si* 3.57 -1.03 0.63 → 3.51 -0.99 0.59", "Si* 1.98 1.70 0.57 → 2.05 1.80 0.55", "Si* -1.12 -3.63 0.57 → -1.17 -3.67 0.58", "Si* 1.98 -0.10 -1.94 → 2.05 -0.05 -2.01", "Si* -1.12 -1.88 3.10 → -1.18 -1.89 3.14", "C* 0.38 2.62 -0.06 → 0.40 2.61 -0.07", "C* 0.36 -0.96 -2.56 → 0.41 -0.96 -2.54", "C -1.12 -3.65 2.46 → -1.14 -3.67 2.48", "C 1.97 -3.73 2.52 → 1.95 -3.67 2.48", "C 3.52 -2.78 -0.08 → 3.48 -2.75 -0.06", "C 3.56 -0.98 2.51 → 3.50 -0.98 2.48", "Si -2.81 -0.99 0.58 → -2.70 -0.99 0.59", "C -1.14 1.68 2.43 → -1.14 1.68 2.44", "Si 0.41 0.77 3.08 → 0.41 0.80 3.09", "Si 0.40 -2.75 -1.93 → 0.41 -2.76 -1.96", "Si 0.39 2.58 -1.95 → 0.40 2.59 -1.96"]}, "run_times": ["r²SCAN single point, in the DFT code, 2 runs (97 atoms): 6 to 7 s each on 16 vCPUs (AMD EPYC).", "HSE06 single point, in the DFT code, 2 runs (97 atoms): 26 to 33 s each on 16 vCPUs (AMD EPYC).", "RPA+ single point on r²SCAN's orbitals, in the DFT code, 2 runs (97 atoms): 610 to 666 s each on 32 vCPUs (AMD EPYC).", "RPA+ single point on HSE06's orbitals, in the DFT code, 2 runs (97 atoms): 745 to 788 s each on 32 vCPUs (AMD EPYC).", "CCSD(T) within RPA+ single point on HSE06's orbitals, in the DFT code, 2 runs (97 atoms): 1,931 to 1,935 s each on 32 vCPUs (AMD EPYC)."]}